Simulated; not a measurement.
{"formula": "LaYZr2", "space_group": "P4mm", "property": "plasma frequency and Fermi velocity", "method": {"name": "r²SCAN", "program": "The DFT code and BoltzTraP2 26.3.1", "known_error": "In our tests on 28 metals, its plasma frequencies missed the measured ones by 13% in the median and were mostly too high, most of all in the magnets Fe and FeSn, at 1.7 and 2.6 times the measured."}, "notes": ["BoltzTraP2 interpolated the bands from 2663 irreducible k-points. The sums over the Fermi surface are at 300 K, without spin–orbit coupling, averaged over magnetic domains. The plasma frequency is Drude's, unscreened. All electrons are taken to have one mean free path λ, which isn't calculated. Correlations that make electrons heavier are left out.", "These are the figures of the magnetic order that is given, and can change much with that order."], "caution": "The crystal's structure or ground state is in some doubt; see the notes after the results.", "values": {"plasma_frequency_eV": 2.97, "rms_fermi_velocity_1e5_m_per_s": 3.09, "resistivity_times_mean_free_path_1e-16_ohm_m2": 18.7, "lowest_plasma_frequency_eV": 2.66, "highest_plasma_frequency_eV": 3.52, "resistivity_times_mean_free_path_along_best_axis_1e-16_ohm_m2": 14.5, "resistivity_times_mean_free_path_along_worst_axis_1e-16_ohm_m2": 21.8}, "structure": {"cell": {"a": 3.889, "c": 7.787}, "sites": [["La", "1a", 0, 0, 0], ["Y", "1b", 0.5, 0.5, 0.3308], ["Zr", "1a", 0, 0, 0.5746], ["Zr", "1b", 0.5, 0.5, 0.7383]], "relaxed_in": "r²SCAN", "starting_structure": "a calculated one from the Alexandria database"}, "ground_state": {"method": "r²SCAN", "program": "dft", "energy_above_hull_meV_per_atom": 147, "magnetic_order": "antiferromagnetic", "kind_of_order_is_decided_in_this_method": false}, "notes_on_the_results": {"notes": ["The plasma frequency is 2.66 eV in the ab plane and 3.52 along c, with a root mean square of 2.97. On their own k-mesh, these sums have 1.05 states per eV and atom at the Fermi level.", "The resistivity times λ is 21.8 × 10⁻¹⁶ Ω m² in the ab plane and 14.5 along c, with a harmonic mean of 18.7.", "The remaining notes are on the crystal's structure and ground state.", "The magnetic order is undecided, since the lowest states are too close to rank with confidence. Only some starts reach its moments, and DFT often gives such a metal moments that the real one lacks, so this one's may not be real."]}, "run_times": {"this_property": ["r²SCAN single point with band energies, 11 runs (8 atoms, 864 k-points, spin-polarised): from 85 s (bands at 63 k-points) to 3.5 min (bands at 320 k-points) on 16 vCPUs, summing to 24 min.", "BoltzTraP2, band interpolation and Boltzmann transport, 5 runs (8 atoms, 20 bands): from 5 s (152 irreducible k-points) to 50 s (2,663 irreducible k-points) on 4 vCPUs (Intel Xeon), summing to 88 s.", "Together these used 6.6 vCPU-hours."]}}